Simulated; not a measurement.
{"formula": "NaNiIO6", "space_group": "P312", "property": "spin–orbit splittings at the band edges", "method": {"name": "r²SCAN with spin–orbit coupling", "program": "dft", "known_error": "In our tests on 11 semiconductors with no atom heavier than tellurium, r²SCAN's split-off energies were typically 5% under the measured ones (in Carrier and Wei, arXiv:cond-mat/0403409), while its gaps are usually too narrow, and its spin splittings have had only one test against measurement (Sakano et al., arXiv:1205.3005)."}, "notes": ["The bands, and so the gap, were made self-consistent with spin–orbit coupling, with no atom moved.", "Coordinates of k are in the reciprocal axes of the conventional cell.", "The remaining notes are on the crystal's structure and ground state.", "The gap in r²SCAN is typically 20 to 30% too narrow, by our tests."], "values": {"r²SCAN_gap_without_the_coupling_eV": 1.75, "r²SCAN_gap_with_the_coupling_eV": 1.72, "valence_top_at": "near k = (0.33, 0.33, 0.04)", "conduction_bottom_at": "near k = (0.65, −0.32, 0.39)", "valence_spin_splitting_meV": 52, "conduction_spin_splitting_meV": 10}, "structure": {"cell": {"a": 4.935, "c": 5.189}, "sites": [["Na", "1a", 0, 0, 0], ["Ni", "1d", "1/3", "2/3", 0.5], ["I", "1f", "2/3", "1/3", 0.5], ["O", "6l", 0.003, 0.3737, 0.7019]], "relaxed_in": "r²SCAN", "starting_structure": "a calculated one from the Materials Project"}, "ground_state": {"method": "r²SCAN", "program": "dft", "energy_above_hull_meV_per_atom": 0, "magnetic_order": "none"}, "notes_on_the_results": {"notes": ["Without the coupling, neither edge is a threefold level that lies clear of the other bands, so no split-off energy is given.", "Spins at the valence edge: the band's two branches lie 52 meV apart, with their spins along [0 0 1]. The edge is a valley away from the k-points at which time reversal makes them meet, so it has no linear coefficient. Of such points the band comes nearest to the edge at M, 95 meV lower, near which its branches part by 2αk, with α of 0.12 eV Å roughly along [0 1 0] and next to nothing across it.", "Spins at the conduction edge: the band's two branches lie 10 meV apart. The edge is a valley away from the k-points at which time reversal makes them meet, so it has no linear coefficient."]}, "run_times": {"this_property": ["r²SCAN+SOC single point with band energies (9 atoms, 96 k-points, with a search for the band edges over many further k-points): 12 s on 16 vCPUs (AMD EPYC)."]}}